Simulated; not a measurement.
{"formula": "AgHg3SbO6", "space_group": "R-3c", "property": "infrared spectrum", "method": {"name": "r²SCAN, from the harmonic vibrations at Γ and the Born charges", "program": "dft", "known_error": "In our tests of r²SCAN on 200 measured infrared and Raman lines of 41 crystals, half of the frequencies were within 1.6% and nine in ten within 7%, soft ones worst, but no intensity was compared with a measurement."}, "notes": ["By symmetry, the optical modes are 4A1g + 10Eg, seen in Raman spectra alone; 6A2u + 11Eu, seen in infrared spectra alone; and 5A1u + 6A2g, seen in neither.", "Only a few kinds of bond are examined in naming a mode's motion, so it may also stretch others.", "The lines are at their harmonic, transverse frequencies. Stability away from Γ wasn't calculated. Intensities are areas, averaged over directions and for a mole of the formula as it's written. A relative one has the largest as 100, and is null where symmetry forbids the line. Brackets give the direction of the field that is absorbed. Only the main shares of the kinetic energy are given.", "The values leave out spin–orbit coupling.", "The remaining notes are on the crystal's structure and ground state.", "r²SCAN puts Cu's and Ag's filled d levels too high, so such a compound's gap is typically 0.8 to 1.5 eV too narrow, and can close."], "caution": "Some of these results are doubtful; see the notes after them.", "values": {"infrared_active_lines": 17, "strongest_line_cm-1": 471, "its_intensity_km_per_mol": 1642, "total_intensity_km_per_mol": 5377, "highest_polar_longitudinal_frequency_cm-1": 661, "lines": [{"frequency_cm-1": 27, "symmetry": "Eu (⊥ c)", "relative_intensity": 1, "raman_active": false, "kinetic_energy": "Ag 84%"}, {"frequency_cm-1": 28, "symmetry": "Eg", "relative_intensity": null, "raman_active": true, "kinetic_energy": "Ag 86%"}, {"frequency_cm-1": 49, "symmetry": "Eu (⊥ c)", "relative_intensity": 0, "raman_active": false, "kinetic_energy": "Hg 93%"}, {"frequency_cm-1": 55, "symmetry": "Eg", "relative_intensity": null, "raman_active": true, "kinetic_energy": "Hg 90%"}, {"frequency_cm-1": 60, "symmetry": "A2g", "relative_intensity": null, "raman_active": false, "kinetic_energy": "Hg 96%"}, {"frequency_cm-1": 64, "symmetry": "A1g", "relative_intensity": null, "raman_active": true, "kinetic_energy": "Hg 100%"}, {"frequency_cm-1": 68, "symmetry": "Eu (⊥ c)", "relative_intensity": 0, "raman_active": false, "kinetic_energy": "Hg 86%"}, {"frequency_cm-1": 68, "symmetry": "Eg", "relative_intensity": null, "raman_active": true, "kinetic_energy": "Hg 91%"}, {"frequency_cm-1": 69, "symmetry": "A1u", "relative_intensity": null, "raman_active": false, "kinetic_energy": "Hg 95%"}, {"frequency_cm-1": 75, "symmetry": "A2u (∥ c)", "relative_intensity": 0, "raman_active": false, "kinetic_energy": "Hg 55%, Ag 17%, Sb 16%"}, {"frequency_cm-1": 84, "symmetry": "A2g", "relative_intensity": null, "raman_active": false, "kinetic_energy": "Hg 83%, O 17%"}, {"frequency_cm-1": 99, "symmetry": "Eg", "relative_intensity": null, "raman_active": true, "kinetic_energy": "Hg 68%, O 30%"}, {"frequency_cm-1": 103, "symmetry": "A2u (∥ c)", "relative_intensity": 0, "raman_active": false, "kinetic_energy": "Hg 62%, Ag 27%"}, {"frequency_cm-1": 126, "symmetry": "A1u", "relative_intensity": null, "raman_active": false, "kinetic_energy": "Sb 60%, O 36%"}, {"frequency_cm-1": 133, "symmetry": "A2g", "relative_intensity": null, "raman_active": false, "kinetic_energy": "Ag 95%"}, {"frequency_cm-1": 151, "symmetry": "Eu (⊥ c)", "relative_intensity": 2, "raman_active": false, "kinetic_energy": "Sb 53%, O 39%"}, {"frequency_cm-1": 154, "symmetry": "Eg", "relative_intensity": null, "raman_active": true, "kinetic_energy": "O 88%"}, {"frequency_cm-1": 180, "symmetry": "A2u (∥ c)", "relative_intensity": 9, "raman_active": false, "kinetic_energy": "Ag 44%, Sb 33%, O 18%"}, {"frequency_cm-1": 184, "symmetry": "Eu (⊥ c)", "relative_intensity": 8, "raman_active": false, "kinetic_energy": "O 53%, Sb 27%, Hg 20%"}, {"frequency_cm-1": 204, "symmetry": "Eg", "relative_intensity": null, "raman_active": true, "kinetic_energy": "O 83%, Hg 17%"}, {"frequency_cm-1": 255, "symmetry": "Eu (⊥ c)", "relative_intensity": 4, "raman_active": false, "kinetic_energy": "O 61%, Sb 33%"}, {"frequency_cm-1": 261, "symmetry": "A2u (∥ c)", "relative_intensity": 31, "raman_active": false, "kinetic_energy": "O 83%, Sb 16%"}, {"frequency_cm-1": 263, "symmetry": "Eu (⊥ c)", "relative_intensity": 12, "raman_active": false, "kinetic_energy": "O 68%, Sb 28%"}, {"frequency_cm-1": 279, "symmetry": "A2g", "relative_intensity": null, "raman_active": false, "kinetic_energy": "O 90%"}, {"frequency_cm-1": 285, "symmetry": "A1g", "relative_intensity": null, "raman_active": true, "kinetic_energy": "O 100%"}, {"frequency_cm-1": 319, "symmetry": "A1u", "relative_intensity": null, "raman_active": false, "kinetic_energy": "O 81%, Sb 18%"}, {"frequency_cm-1": 437, "symmetry": "A1g", "relative_intensity": null, "raman_active": true, "kinetic_energy": "O 100%"}, {"frequency_cm-1": 466, "symmetry": "A1u", "relative_intensity": null, "raman_active": false, "kinetic_energy": "O 85%"}, {"frequency_cm-1": 471, "symmetry": "Eu (⊥ c)", "relative_intensity": 100, "raman_active": false, "kinetic_energy": "O 89%"}, {"frequency_cm-1": 472, "symmetry": "A2g", "relative_intensity": null, "raman_active": false, "kinetic_energy": "O 92%"}, {"frequency_cm-1": 473, "symmetry": "A2u (∥ c)", "relative_intensity": 42, "raman_active": false, "kinetic_energy": "O 77%, Sb 18%", "motion": "stretches Sb–O"}, {"frequency_cm-1": 476, "symmetry": "Eg", "relative_intensity": null, "raman_active": true, "kinetic_energy": "O 99%"}, {"frequency_cm-1": 487, "symmetry": "Eu (⊥ c)", "relative_intensity": 3, "raman_active": false, "kinetic_energy": "O 83%", "motion": "stretches Sb–O"}, {"frequency_cm-1": 490, "symmetry": "Eg", "relative_intensity": null, "raman_active": true, "kinetic_energy": "O 97%"}, {"frequency_cm-1": 586, "symmetry": "Eu (⊥ c)", "relative_intensity": 11, "raman_active": false, "kinetic_energy": "O 95%", "motion": "stretches Sb–O and Hg–O"}, {"frequency_cm-1": 595, "symmetry": "A1u", "relative_intensity": null, "raman_active": false, "kinetic_energy": "O 96%", "motion": "stretches Hg–O and Sb–O"}, {"frequency_cm-1": 601, "symmetry": "Eg", "relative_intensity": null, "raman_active": true, "kinetic_energy": "O 95%", "motion": "stretches Hg–O"}, {"frequency_cm-1": 604, "symmetry": "Eu (⊥ c)", "relative_intensity": 99, "raman_active": false, "kinetic_energy": "O 93%", "motion": "stretches Hg–O and Sb–O"}, {"frequency_cm-1": 606, "symmetry": "Eg", "relative_intensity": null, "raman_active": true, "kinetic_energy": "O 99%", "motion": "stretches Hg–O and Sb–O"}, {"frequency_cm-1": 621, "symmetry": "A2u (∥ c)", "relative_intensity": 6, "raman_active": false, "kinetic_energy": "O 93%", "motion": "stretches Hg–O"}, {"frequency_cm-1": 650, "symmetry": "A1g", "relative_intensity": null, "raman_active": true, "kinetic_energy": "O 100%", "motion": "stretches Sb–O"}, {"frequency_cm-1": 676, "symmetry": "A2g", "relative_intensity": null, "raman_active": false, "kinetic_energy": "O 96%", "motion": "stretches Sb–O and Hg–O"}]}, "structure": {"cell": {"a": 9.655, "c": 12.609}, "sites": [["Ag", "6a", 0, 0, 0.25], ["Hg", "18e", 0.3427, 0, 0.25], ["Sb", "6b", 0, 0, 0], ["O", "36f", 0.0914, 0.193, 0.4062]], "relaxed_in": "r²SCAN", "starting_structure": "a measured one from the Crystallography Open Database"}, "ground_state": {"method": "r²SCAN", "program": "dft", "energy_above_hull_meV_per_atom": 16, "magnetic_order": "none"}, "notes_on_the_results": {"notes": ["The second strongest line, at 604 cm⁻¹, is 99% as strong as the strongest, so a small error could make them change places.", "The Born charges, as means over directions and each element's atoms, are 1.36 for Ag, 1.98 for Hg, 4.63 for Sb and −1.99 for O. A line's dipole needn't follow from the mean Born charges, since their principal values run from 1.08 to 1.91 for Ag, from 1.47 to 2.96 for Hg and from −2.63 to −1.52 for O."]}, "run_times": {"this_property": ["r²SCAN DFPT Γ-point phonons, permittivity and Born charges with their ground state (22 atoms, 80 k-points, further k-points of its own for the field's response): 91 s on 16 vCPUs (AMD EPYC).", "r²SCAN DFPT Γ-point phonons with their ground state (22 atoms, 250 k-points): 2.7 min on 16 vCPUs (AMD EPYC).", "Together these used 68 vCPU-minutes."]}}